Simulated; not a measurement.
{"formula": "WFe4Al5", "space_group": "P4/mmm", "property": "electric field gradients and quadrupole couplings", "method": {"name": "r²SCAN", "program": "dft", "known_error": "In our tests on 74 crystals, none a known magnet or with a U, 83 quadrupole couplings lay typically 10% from the measured ones, but small ones can be far off, and in four salts with nearly degenerate d orbitals Fe's Mössbauer splittings were mostly 1.6 to 3 times too large."}, "notes": ["The gradients are for atoms at rest. Vzz is the tensor's principal value of largest size. A coupling is the size of eQVzz/h, for the isotope's tabulated quadrupole moment Q (Stone, IAEA, INDC(NDS)-0833, 2021). A site's number counts its element's sites in the structure's order.", "Spin–orbit coupling is left out, which can move the gradients at and beside W. In our tests it moved some heavy elements' by next to nothing, and Bi's in Bi₂Se₃ by over half.", "We haven't compared a gradient at W with measurement, so the known error doesn't cover it.", "The gradients are those of the magnetic state, whose order, uneven filling of the orbitals or slight distortion can give a site a gradient or an asymmetry that the structure's symmetry forbids. Where it makes a site's atoms differ, the largest is given. An NQR line leaves out the hyperfine field of that order, which would split it.", "The remaining notes are on the crystal's structure and ground state.", "r²SCAN puts the magnetic metals Cr, Fe and Co too low in energy beside many of their compounds, so one that has been made can seem unstable, most of all where that element is among its competing phases.", "r²SCAN can give a metal moments that are too large, or that the real one lacks, and can choose the wrong order."], "caution": "Some of these results are doubtful; see the notes after them.", "values": {"sites": {"W": {"Vzz_1e21_V_per_m2": 12.1, "asymmetry": 0.0}, "Fe1": {"Vzz_1e21_V_per_m2": 0.74, "asymmetry": 0.0}, "Fe2": {"Vzz_1e21_V_per_m2": 1.01, "asymmetry": 0.0}, "Al1": {"Vzz_1e21_V_per_m2": -0.97, "asymmetry": 0.0, "Vzz_axis": "along c", "isotope": "27Al", "quadrupole_coupling_size_MHz": 3.42, "highest_NQR_line_MHz": 1.03}, "Al2": {"Vzz_1e21_V_per_m2": -1.5, "asymmetry": 0.0, "Vzz_axis": "along c", "isotope": "27Al", "quadrupole_coupling_size_MHz": 5.31, "highest_NQR_line_MHz": 1.59}, "Al3": {"Vzz_1e21_V_per_m2": -0.94, "asymmetry": 0.0, "Vzz_axis": "along c", "isotope": "27Al", "quadrupole_coupling_size_MHz": 3.33, "highest_NQR_line_MHz": 0.998}}}, "structure": {"cell": {"a": 2.651, "c": 18.884}, "sites": [["W", "1a", 0, 0, 0], ["Fe", "2g", 0, 0, 0.2083], ["Fe", "2g", 0, 0, 0.4026], ["Al", "1d", 0.5, 0.5, 0.5], ["Al", "2h", 0.5, 0.5, 0.1121], ["Al", "2h", 0.5, 0.5, 0.3051]], "relaxed_in": "r²SCAN", "starting_structure": "a calculated one from the Alexandria database"}, "ground_state": {"method": "r²SCAN", "program": "dft", "energy_above_hull_meV_per_atom": 49, "magnetic_order": "antiferromagnetic"}, "notes_on_the_results": {"notes": ["By Löwdin's projections, Al1's p orbital along the axis of Vzz holds 0.97 electrons, and the two across it 0.80 each on average; Al2's p orbital along the axis of Vzz holds 0.92 electrons, and the two across it 0.75 each on average; Al3's p orbital along the axis of Vzz holds 0.96 electrons, and the two across it 0.80 each on average. These counts move charge from anions to cations, so they compare only between sites with like neighbours, and to about 0.03 electron. In our tests an imbalance of under 0.2 electron followed the gradient poorly.", "At W, Fe1 and Fe2, a coarser mesh of k-points may change the gradient by up to a quarter, or by 0.04 × 10²¹ V/m² where it is small.", "The remaining notes are on the crystal's structure and ground state.", "The crystal's relaxation moved far from the starting structure.", "Against the structure on which the magnetic orders were first compared, the lowest one's relaxation strains the crystal by up to 7.4% and shifts atoms by up to 0.09 Å."]}, "run_times": {"this_property": ["r²SCAN single point with electric field gradients, 2 runs (10 atoms, spin-polarised): 43 s (1,444 k-points) and 88 s (2,904 k-points) on 16 vCPUs (AMD EPYC).", "r²SCAN single point (10 atoms, 676 k-points, spin-polarised): 85 s on 4 vCPUs (AMD EPYC).", "Together these used 41 vCPU-minutes."]}}